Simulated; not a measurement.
{"formula": "AgCuCdSiTe4", "space_group": "I-4", "property": "point defect", "of": {"defect": "Si vacancy"}, "method": {"name": "r²SCAN+rVV10 supercell at one k-point, searched from several starting structures in PBEsol, corrected for its size, and set against HSE06's band edges", "program": "VASP 6.6.1, with our DFT code for the band edges and the permittivity, and pydefect 0.10.1 for the correction", "known_error": "This sort of defect wasn't checked systematically, but donors' levels deeper than 0.1 eV were 0.4 eV from measured ones on average, and anion vacancies' 0.6 eV; formation energies were 0.5 eV off for Schottky and Frenkel pairs, nearly all in halides, and a like calculation of neutral oxygen vacancies was 0.8 eV off."}, "notes": ["Charges from +2 to −4 were calculated, in a supercell of 48 atoms whose images lie 11.5 Å apart. There, at one mean-value k-point, away from Γ, VASP relaxed 34 defect structures with PBEsol, and then, with r²SCAN+rVV10, the best at each charge that the defect held. A relaxation stops, often at its first step in the second functional, once it is predicted to gain under 4 meV more in the first or 8 meV in the second, and that gain is counted. One that runs out of steps may have up to 50 meV left. The size correction (after Kumagai and Oba) uses a static permittivity of 11.9 to 12.7 by axis.", "The remaining notes are on the crystal's structure and ground state.", "r²SCAN+rVV10 puts Cu's and Ag's filled d levels too high, so such a compound's gap is typically 0.6 to 1.1 eV too narrow, and can close.", "With spin–orbit coupling a gap in r²SCAN+rVV10 is usually too narrow, so it needn't be nearer the real one than the gap without."], "caution": "Some of these results are doubtful; see the notes after them.", "structure": {"cell": {"a": 6.231, "c": 12.021}, "sites": [["Ag", "2a", 0, 0, 0], ["Cu", "2b", 0, 0, 0.5], ["Cd", "2c", 0, 0.5, 0.25], ["Si", "2d", 0, 0.5, 0.75], ["Te", "8g", 0.2151, 0.2581, 0.6214]], "relaxed_in": "r²SCAN+rVV10", "starting_structure": "a calculated one from the Open Quantum Materials Database"}, "values": {"host_band_gap_eV": 1.16, "stable_charges": null, "transition_levels": [{"charges": "+2/0", "above_valence_band_eV": null, "below_conduction_band_eV": null}, {"charges": "0/-1", "above_valence_band_eV": null, "below_conduction_band_eV": null}, {"charges": "-1/-2", "above_valence_band_eV": null, "below_conduction_band_eV": null}], "formation_energy_with_fermi_level_at_valence_band_top_eV": {"+2": 1.76, "+1": 2.19, "0": null, "-1": null, "-2": null}, "formation_energy_with_fermi_level_in_mid_gap_eV": null, "growth_for_these_energies": {"favours_the_defect": "most", "chemical_potentials_from_elements_at_0_K_eV": {"Si": -0.23}, "in_equilibrium_with": ["the phases into which the crystal would decompose, in its place", "solid Si₂Te₃ from our own calculations", "solid SiTe₂ (structure by analogy)"]}, "unpaired_electrons": {"+2": 0, "0": 0, "-1": 1, "-2": 2}}, "ground_state": {"method": "r²SCAN+rVV10", "program": "our DFT code", "energy_above_hull_meV_per_atom": 12, "magnetic_order": "none"}, "notes_on_the_results": {"notes": ["Aligned by the mean electrostatic potential, HSE06's valence-band top lies 0.37 eV below r²SCAN+rVV10's, and its conduction-band bottom 0.15 eV above r²SCAN+rVV10's, whose gap is 0.64 eV with the supercell's settings. These values leave out spin–orbit coupling, which narrows the ground state's gap by 0.18 eV. Unless it is said below, a deep level stays put while those edges move, so its depth changes by that edge's shift.", "At a charge of −1 and −2 the hole has a wide orbital made of the band's own states, so that hole's energy is counted from the valence-band top, and moves with it from r²SCAN to HSE06. It isn't clear whether one of its orbitals shifts with a band edge from r²SCAN to HSE06, which leaves its formation energy, its level (−1/−2) and its level (−2/−3) unsettled.", "At a charge of −3, with one unpaired electron and 35% of the atoms' spin on three Te, its 4 nearest Te (at first 2.54 Å away) move about 0.15 Å inwards. At a charge of −2, with two unpaired electrons and 49% of the atoms' spin on four Te and one Cu, its 4 nearest Te (at first 2.54 Å away) move about 0.2 Å inwards. At a charge of −1, with one unpaired electron and 46% of the atoms' spin on three Te, its 4 nearest Te (at first 2.54 Å away) move about 0.2 Å inwards. At a charge of +2, one Te atom nearby moves 2.2 Å, into the empty site, and then has 3 Te at 2.83 Å.", "At a charge of 0 it or the atoms near it can rearrange, but the best such structure that was found misses being stable by 0.21 eV where it comes nearest: its 4 nearest Te (at first 2.54 Å away) move by up to 0.7 Å inwards, and two Te have formed a bond of 2.97 Å.", "These energies put the crystal 12 meV per atom above its competing phases of other formulas, which is within the functional's error, so it is taken as level with them, which narrows the chemical potentials' range or fixes them.", "At a charge of −1 the defect can capture an electron from the conduction-band bottom, which frees 0.68 eV. Its luminescence isn't settled, since its level (−1/−2) turns on whether one of its orbitals moves with a band edge, which is in doubt, so these numbers are only for information. The atoms then move, by 1.2 amu^½ Å in mass-weighted distance, and give 0.04 eV to phonons, so the emission peaks at 0.65 eV. Of that relaxation, 0.03 eV is the correction for the cell's size, mostly for the ions' polarisation beyond it. The motion and its forces are only those within the cell. They relax too little within the cell for the phonons' energy to be told from noise, but by a classical estimate the band is 0.10 eV wide at half its height at 300 K. As it came, that energy is 19 meV, for a Huang–Rhys factor of 1.9, which is only for information. The two states' parabolas cross 2.8 eV up, which is the classical barrier to capture without light. Any error in HSE06's gap passes into these energies.", "At a charge of 0 at least one starting structure didn't settle, or rearranged the whole cell, and is left out. At a charge of −2 or above, the vacancy's holes can bond the anions around it in many ways. So further starting structures brought those anions together, or moved one towards the empty site. The most promising new structures, if any, were also relaxed in r²SCAN+rVV10, and count where it finds them clearly lower. A still lower one isn't ruled out.", "The energy at a charge of −3 turns on whether one of its orbitals shifts with a band edge from r²SCAN to HSE06, so neither that nor its levels are settled. The closed shell at a charge of 0 came out unstable beside a stable open one, from whose structure it wasn't started. So a lower form or spin of it may have been missed, and its energy and levels aren't settled. That charge may be the lowest in mid-gap, so the energy there isn't settled. The closed shell at a charge of −4 didn't come out stable, but may be, since in r²SCAN the size correction and the valence-band top's move to HSE06's come to over two thirds of its level's height. Whether a charge more negative than −2 is stable isn't known, since that turns on an energy that this method can't give.", "These numbers aren't settled, and are only for information. The charges that came out stable are +2, −1, −2 and −3. With the Fermi level at the valence-band top, the formation energy came out at 2.73 eV at a charge of 0, 2.91 eV at −1, 3.39 eV at −2, 4.19 eV at −3 and 5.74 eV at −4. Counted from the valence-band top, the runs put the level (+2/−1) at 0.38 eV, the level (−1/−2) at 0.48 eV and the level (−2/−3) at 0.80 eV. In mid-gap the formation energy came out at 2.22 eV.", "Each charge's spin was chosen at a k-point that splits degenerate levels, and in PBEsol unless another came close there, so a higher one may be the true one. At a charge of +2 it has in effect become Te on Si's site beside a vacancy of Te. No barrier to that change was calculated, so a plain vacancy may persist, with other levels. Only the nearest neighbours are listed, so longer bonds may be left out."]}, "run_times": {"this_property": ["Our DFT code, r²SCAN single point, 2 runs (8 atoms): 13 s (36 k-points) and 16 s (200 k-points) on 4 vCPUs.", "Our DFT code, r²SCAN single point with band energies, 3 runs (8 atoms): from 21 s (5×5×5 k-mesh, bands at 3 k-points) to 62 s (5×5×5 k-mesh, bands at 87 k-points) on 4 vCPUs (Intel Xeon), summing to 1.8 min.", "Our DFT code, HSE06 single point with band energies (8 atoms, 75 k-points, bands at 1 k-point): 65 s on 16 vCPUs (AMD EPYC).", "Our DFT code, HSE06 single point (8 atoms, 75 k-points): 52 s on 16 vCPUs (AMD EPYC).", "Our DFT code, r²SCAN DFPT Γ-point phonons, permittivity and Born charges with their ground state (8 atoms, 200 k-points, further k-points of its own for the field's response): 1.9 min on 16 vCPUs (AMD EPYC).", "pydefect, finite-size charge corrections, 35 runs: 2 to 3 s each on 4 vCPUs, summing to 81 s.", "Its runs, timed or not, include those on the perfect crystal, and any on an element, but not those behind its hull of competing phases."]}}